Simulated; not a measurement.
{"step": "H2* + Cl* → HCl* + H*", "face": "Al₃Ti(110)", "about": "Part of a network of reactions for the thermal atomic layer deposition of Al3Ti on itself. The slab was cut from the crystal at rev-vdW-DF2's lattice (a = 3.833, c = 8.610 Å), and is 8.1 Å thick, with its lowest 57% of atoms held and Al outermost. In rev-vdW-DF2 it had the lowest surface energy of 23 endings of 9 low-index faces that aren't polar, each in its smallest cell, at chemical potentials midway between those of the film's equilibria with its two neighbouring solids. In rev-vdW-DF2's tests of this slab with Cl, CO and an adatom, a finer k-mesh than the energies' moved an energy of adsorption by up to 0.03 eV (1.9%), a wider cell (where the site was the same) by 0.007 eV (0.5%), and more held layers by 0.07 eV (4.5%), where the percentages are of those energies' mean size.", "method": "Plane-wave PAW DFT in our DFT code. rev-vdW-DF2 made the structures and vibrations, from starts that learned potentials proposed, and r²SCAN+rVV10, optB88-vdW and RPBE are single points on those structures. optB88-vdW is close kin to rev-vdW-DF2, so their agreement shows little, and RPBE has no dispersion, so it binds large fragments too weakly. A star marks what is adsorbed. Each fragment is alone in its cell on a clean face, where a film that grows is crowded and rough. Energies are electronic, with no zero-point energy unless they say so. The slab is Al66Ti18, with its lowest 48 atoms held, in a cell of 1.40 nm² by 25 Å, with a dipole correction. Its k-mesh is 2×2 shifted for structures and 3×3 shifted for energies, which are extrapolated from a Gaussian smearing of 0.2 eV. Each energy had a search for lower electronic states. rev-vdW-DF2's also tested for a magnet, and the other methods have spin only where it found one. Wavenumbers are with the slab held still, so by the reduced mass the stretch of a bond to one of its atoms is too low, by up to about half where that atom is much the lighter. Reactants and products are each at their lowest found, and apart, from runs that aren't among those timed here. For a metal complex that any cycle doses, a whole silane, H2, O2, O3 and N2O, that is only among the forms in which it lands from the gas. Atoms count as bonded within 1.22 times the sum of their covalent radii plus 0.1 Å, and hollows of different stacking aren't told apart.", "search": "The learned potential PET-MAD began 18 scans and 40 guesses with the bonds half made, and refined the lowest, which it also tried at 24 other places. Another learned potential climbed from 32 copies of the lowest tops. DFT tried 3 of the lowest paths, and a lower one may exist. Moves between sites and conformers are taken to be faster than the step. One calculator jumped between all these structures, which is the likely cause of any warning on its trajectory's energy.", "known_errors": ["Against 15 barriers of small molecules on Ru, Rh, Ir and NiAl, derived from measurements (three are those of functionals that match molecular beams, one of them RPBE), the mean absolute error was 0.41 eV (46% of the mean size) in rev-vdW-DF2, 0.50 (55%) in r²SCAN+rVV10, 0.35 (39%) in optB88-vdW and 0.16 (18%) in RPBE. On average rev-vdW-DF2 put the 7 from the gas 0.56 eV (77%) too low, the 5 splittings on the surface 0.29 eV (31%) too low and the 3 recombinations 0.28 eV (22%) too high. In rev-vdW-DF2, 29 differences between them of over 0.2 eV (0.87 on average) were 58% off, and 86% had the right sign. So rev-vdW-DF2 missed our pass mark (0.2 eV and 25%, with differences under 50% off and 85% right in sign). RPBE met it. Trends between faces are barely tested. No measured case had a halogen, a precursor or a large ligand, or was on Mo or a silicide.", "A random 162 steps were searched again on PET-MAD alone, about three times as hard and from another seed. In rev-vdW-DF2 its top was over 0.1 eV lower (about 14% of a typical barrier) in 24, and that much higher in 11. Only 10 of the lower ones were converged saddles that lead to the products, and those were at most 0.5 eV lower.", "As a test of the program alone, VASP made r²SCAN+rVV10 single points on the same structures for 1099 steps of smaller fragments without spin. Its barriers differed from our DFT code's by a mean 0.004 eV (0.6% of their mean size), and by at most 0.03."], "outcome": "The top is a saddle that was converged on DFT's forces, with a negative curvature along its mode. DFT relaxations from its two sides gave the structures before and after it. Those could stop at 0.05 eV/Å, so either may be a shelf and no true minimum. It's the highest point of a path of several stages, not all of which DFT followed.", "top_above_the_reactants_eV": {"rev-vdW-DF2": 1.28, "r²SCAN+rVV10": 1.31, "optB88-vdW": 1.38, "RPBE": 1.41, "range": "0.13 eV, 10% of their mean size (0.10 eV without RPBE)"}, "reaction_energy_eV": {"rev-vdW-DF2": 1.07, "r²SCAN+rVV10": 1.09, "optB88-vdW": 1.15, "RPBE": 1.1, "range": "0.08 eV, 7% of their mean size (0.08 eV without RPBE)", "signs": "agree"}, "rates": {"about": "By transition-state theory, at kT/h over the highest in free energy of the top and the two sides, with no tunnelling, diffusion or count of equivalent paths. Where two fragments meet, a constant is per site, and is to be multiplied by both coverages. The adsorbate's atoms vibrate harmonically on a rigid slab, with imaginary modes and those under 50 cm⁻¹ raised to that, which understates the entropy of what is loosely bound.", "°C": [200, 300, 400], "forward": {"rev-vdW-DF2_zero_point_change_to_the_top_eV": -0.03, "rev-vdW-DF2_prefactor_over_the_top_at_300_°C_per_s": "1.3e+10", "log10_rate_constant_per_s": {"rev-vdW-DF2": [-3.1, -0.9, 0.6], "r²SCAN+rVV10": [-3.4, -1.2, 0.4], "optB88-vdW": [-4.1, -1.8, -0.1], "RPBE": [-4.5, -2.1, -0.4], "range": [1.4, 1.2, 1.0], "range_without_RPBE": [1.0, 0.9, 0.7]}}, "backward": {"rev-vdW-DF2_zero_point_change_to_the_top_eV": -0.07, "rev-vdW-DF2_prefactor_over_the_top_at_300_°C_per_s": "6.2e+11", "log10_rate_constant_per_s": {"rev-vdW-DF2": [10.3, 10.6, 10.8], "r²SCAN+rVV10": [10.2, 10.4, 10.7], "optB88-vdW": [10.0, 10.3, 10.6], "RPBE": [9.2, 9.6, 10.0], "range": [1.1, 1.0, 0.8], "range_without_RPBE": [0.3, 0.3, 0.2]}}}, "in_rev-vdW-DF2": {"apart": {"H2*": "no bond to the slab", "Cl*": "Cl to 2 Al", "HCl*": "no bond to the slab", "H*": "H to 2 Al and 1 Ti"}, "along_the_path": {"before": {"eV_against_the_top_on_the_structures_mesh": -1.35, "parting_H1–H2_Å": 0.92, "forming_H2–Cl3_Å": 2.57, "bonded": "H to 1 Ti (×2); Cl to 2 Al"}, "top": {"eV_against_the_top_on_the_structures_mesh": 0.0, "parting_H1–H2_Å": 1.3, "forming_H2–Cl3_Å": 1.42, "bonded": "H to 1 Al and 1 Ti; Cl to 1 Al"}, "after": {"eV_against_the_top_on_the_structures_mesh": -0.19, "parting_H1–H2_Å": 2.74, "forming_H2–Cl3_Å": 1.32, "bonded": "H to 2 Al and 1 Ti"}}, "at_the_top": {"bonds_to_the_slab_Å": {"H1–Ti(s)": [1.91], "H1–Al(s)": [1.93], "Cl3–Al(s)": [2.66]}, "own_bonds_Å": {"H2–Cl3": 1.42}, "bader_charge_e": -0.83, "bader_charges_e": {"H1": -0.63, "H2": 0.3, "Cl3": -0.5}, "work_function_eV": {"clean": 4.3, "with_it": 4.34}, "d_band_centre_of_the_bonded_atoms_when_clean_eV": 1.23, "largest_move_of_a_slab_atom_Å": 0.14, "wavenumbers_cm-1": "364i 47 76 216 460 619 683 1109 1494", "structure_Å": "H1 0.00 0.00 0.55; H2 0.84 0.14 1.54; Cl3 1.61 0.85 2.49; Ti(s) 0.58 -0.50 -1.20; Al(s) -0.77 1.65 -0.08; Al(s) 2.07 1.72 0.02"}}, "run_times": ["a search for a fragment's poses with the learned potential PET-MAD (86 atoms): 191 s on 16 vCPUs (Intel Xeon).", "a search for a step's saddles with the learned potential PET-MAD (87 atoms): 2,341 s on 16 vCPUs (Intel Xeon).", "rev-vdW-DF2 search for a saddle and its ends in our DFT code, with the learned potential PET-MAD choosing the steps, 2 runs (87 atoms): 639 to 2,084 s each on 16 vCPUs (AMD EPYC, Intel Xeon).", "rev-vdW-DF2 relaxation of a slab in our DFT code (84 atoms): 22 s on 16 vCPUs (AMD EPYC).", "rev-vdW-DF2 single point on a slab in our DFT code, with a search for lower electronic states, 3 runs (84 to 87 atoms): 16 to 406 s each on 16 vCPUs (AMD EPYC, Intel Xeon).", "r²SCAN+rVV10 single point on a slab in our DFT code, with a search for lower electronic states, 2 runs (84 to 87 atoms): 87 to 101 s each on 16 vCPUs (AMD EPYC).", "optB88-vdW single point on a slab in our DFT code, with a search for lower electronic states, 2 runs (84 to 87 atoms): 23 to 42 s each on 16 vCPUs (AMD EPYC).", "RPBE single point on a slab in our DFT code, with a search for lower electronic states, 2 runs (84 to 87 atoms): 21 to 31 s each on 16 vCPUs (AMD EPYC).", "searches for saddles and their ends with a learned potential, and not DFT (87 atoms): 18 s on one shared H100.", "rev-vdW-DF2 force constants of an adsorbate by finite differences in our DFT code (87 atoms): 192 s on 16 vCPUs (AMD EPYC)."]}